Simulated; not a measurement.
{"subject": "Si₃Ge with Sn on 6.25% of the Ge sites (7.5×10²⁰ cm⁻³)", "series": ["Dopants on 6.25% of the Ge sites of Si₃Ge (7.5×10²⁰ cm⁻³)", "Sn on Ge in Si₃Ge"], "host": {"name": "Si₃Ge", "space_group": "P-4m2", "conventional_vectors_ang": {"a": [0.0, -3.886, 0.0], "b": [3.886, 0.0, 0.0], "c": [0.0, 0.0, 5.493]}, "about": "Its lattice was relaxed beforehand in our DFT code, with r²SCAN. It's an ordered model of an alloy whose real crystals are usually disordered.", "conduction_edge_at": "M", "valence_edge_at": "Γ"}, "cell": {"about": "One neutral dopant in a periodic cell with the undoped lattice, so the dopants form an ordered array, all of them substitutional, with no pairs, clusters or compensating defects. It doesn't show whether so much can be dissolved, or how much of it would be active in a real sample. In particular, one neutral dopant can't form a negative DX centre by taking another's electron.", "formula": "Ge15Si48Sn", "nearest_dopants_apart_ang": 11.0, "vectors_ang": [[0.0, 0.0, -10.985], [7.771, 7.771, 5.493], [7.771, -7.771, -5.493]]}, "structure": {"method": "r²SCAN in VASP 6.6.1 (our patched build), on a k-mesh of 3×3×3, through Γ, with our own optimiser. PBEsol first relaxed 6 starts with no symmetry in a cell of 64 atoms: the dopant on its site, with its neighbours moved out or in, with a bond broken in either of two ways, and shaken. r²SCAN then relaxed the lowest few there, each with the symmetry that it nearly had, and the best once more with no symmetry and a bond stretched. A form with less symmetry is taken only if it's lower by about 0.03 eV. In r²SCAN, a dopant whose valence differs from the replaced atom's began with a moment, and unless one is given lost it, or was lower without it. A hybrid's own relaxation, which wasn't run, might trap a carrier that this leaves free.", "site": "Ge site, beside 4 Si", "point_group": "-42m", "keeps_the_site's_symmetry": true, "dopant's_move_ang": 0.0, "bonds_ang": ["Si 2.531", "Si 2.531", "Si 2.531", "Si 2.531"], "the_replaced_atom's_bonds_ang": ["Si 2.396", "Si 2.396", "Si 2.396", "Si 2.396"], "atoms_near_the_dopant_ang": ["Sn 0.000 0.000 0.000", "Si 0.000 2.051 1.484", "Si 2.051 0.000 -1.484", "Si -2.051 0.000 -1.484", "Si 0.000 -2.051 1.484", "Ge 3.915 0.000 0.002", "Ge -3.915 0.000 0.002", "Ge 0.000 3.915 -0.002", "Ge 0.000 -3.915 -0.002", "Si 1.956 1.960 2.778", "Si -1.956 1.960 2.778", "Si -1.960 -1.956 -2.778", "Si 1.960 -1.956 -2.778", "Si 1.960 1.956 -2.778", "Si -1.960 1.957 -2.778", "Si -1.956 -1.960 2.778", "Si 1.956 -1.960 2.778"]}, "lattice_strain": {"method": "r²SCAN in VASP 6.6.1 (our patched build): the doped cell's stress, less the undoped cell's and corrected for the plane waves' cutoff and the forces left on its atoms, over the host's stiffness. This is the strain that would free the cell, to first order, averaged over the dopant's orientations. It includes the free carriers' own effect. The bands below are at the undoped lattice, and the gap's further change is the undoped host's under this strain, in r²SCAN.", "known_error": "Against measured lattices, for 17 dopants in Si, Ge, diamond, GaAs, GaSb and two oxides, the median error in the strain over the dopants' density was 0.25 Å³, or 9%, with every sign right, which passed our check. In those oxides, Nb's in SrTiO₃ was 1% too large, and Sn's in In₂O₃ 37% too small. It has no layered host.", "mean_linear_strain_percent": 0.25, "by_axis_percent": {"across c": 0.246, "along c": 0.26}, "linear_strain_over_the_dopants'_density_ang3": 3.32, "gap's_further_change_eV": 0.014}, "bands": {"method": "Each method is a self-consistent run in VASP 6.6.1 (our patched build) on the structure above, with a Gaussian smearing of 0.08 eV and no spin–orbit coupling. Our own script unfolds its orbitals by projecting them on the host's Bloch states. A doped cell's band edge is where most of the weight of the host's edge state has gone, so the dopant's own states may lie in the gap beyond it. Where the dopant splits degenerate states, an edge or valley is the mean of those that fold onto one k-point of the cell. Changes are from the same cell with no dopant, and an edge's own shift is against the mean potential at the cores of the host's atoms beyond the dopant's neighbours. A share on an atom is that of the weight within all the atoms' spheres. Carriers count as free where over half of their orbital (or 35%, if that gives a whole number of them) lies on the host's few states nearest the edge, or nearly all on its nearest dozen, and the edge itself holds some. Two filled orbitals that share one such state evenly count as one. The plane waves reach 330 eV, with the PAW files Ge_GW, Si_GW and Sn_d. The array folds host states near the conduction edge onto each other, and the dopant's self-consistent potential mixes them. The scattering potential is the root-mean-square matrix element between those that first become nearly level, about 0.21 eV from the edge and 0.57 Å⁻¹ apart, times the cell's volume. Where a second band is nearly level at the same wavevector, the mean includes the element with it too, which may be zero by symmetry. In the Born approximation the rate of scattering between them goes as its square. It isn't a mobility, and says nothing of scattering between other states. It's left out where the dopant mixes them strongly with further levels.", "known_error": "For 11 isovalent dopants in tetrahedral hosts and In₂O₃, HSE06's change of gap, with the lattice free, always had the measured sign, and a median error of 0.02 eV, or 18% (15 to 34% in the meta-GGAs). It missed our check on the differences between one host's dopants. In our tests on F in ZnO and Al in Si, a cutoff of 620 eV with finer grids moved the meta-GGAs' change of gap, Fermi level and mass by at most 1%. For Al in 54 atoms of Si, a finer k-mesh moved HSE06's by 3%, 1% and under 1%. The array's shape matters. For 147 dopants in two shapes of cell, scaled to one concentration, r²SCAN's change of gap differed by a median of 0.012 eV (28% of it), and for one in ten by over 0.04 eV, or more than its own size.", "HSE06, a screened hybrid": {"k_mesh": "2×2×2, shifted off Γ", "spin": "It was run without spin.", "outcome": "It gives no free carriers.", "undoped_gap_eV": 0.908, "gap_change_eV": -0.032, "conduction_edge": {"shift_eV": -0.007, "weight_kept_percent": 99, "on_the_dopant_percent": 3.5}, "valence_edge": {"shift_eV": 0.025, "weight_kept_percent": 99, "on_the_dopant_percent": 3.4}, "gap_between_the_cell's_filled_and_empty_bands_at_the_k_points_run_eV": 0.876, "next_valleys": [{"band": "conduction", "at": "0.33 of the way from Γ to Z", "from_the_edge_when_undoped_eV": 0.179, "change_eV": 0.007}], "conduction_band_at_the_level_that_one_electron_for_each_dopant_would_reach": {"slope_over_the_undoped_band's": 1.0, "at_each_pair_of_k_points": [1.0, 1.0], "with_only_the_seven_nearest_put_down_to_the_array": 1.0, "with_the_array's_own_slowing": 1.0, "weight_kept_percent": 99, "on_the_dopant_percent": 1.8, "mostly_in_its_shell": "s", "on_the_replaced_atom_when_undoped_percent": 1.7}, "scattering_potential_for_electrons_eV_ang3": 5.0}, "r²SCAN, a meta-GGA": {"k_mesh": "6×6×6, shifted off Γ", "spin": "It was run without spin.", "outcome": "It gives no free carriers.", "undoped_gap_eV": 0.553, "gap_change_eV": -0.03, "conduction_edge": {"shift_eV": -0.005, "weight_kept_percent": 99, "on_the_dopant_percent": 3.2}, "valence_edge": {"shift_eV": 0.025, "weight_kept_percent": 99, "on_the_dopant_percent": 3.4}, "gap_between_the_cell's_filled_and_empty_bands_at_the_k_points_run_eV": 0.523, "next_valleys": [{"band": "conduction", "at": "0.33 of the way from Γ to Z", "from_the_edge_when_undoped_eV": 0.189, "change_eV": 0.006}], "conduction_band_at_the_level_that_one_electron_for_each_dopant_would_reach": {"slope_over_the_undoped_band's": 1.0, "at_each_pair_of_k_points": [1.0, 1.0], "with_only_the_seven_nearest_put_down_to_the_array": 1.0, "with_the_array's_own_slowing": 1.0, "weight_kept_percent": 99, "on_the_dopant_percent": 1.8, "mostly_in_its_shell": "s", "on_the_replaced_atom_when_undoped_percent": 1.7}, "scattering_potential_for_electrons_eV_ang3": 4.0}, "TASK, a meta-GGA made for band gaps": {"k_mesh": "6×6×6, shifted off Γ", "spin": "It was run without spin.", "outcome": "It gives no free carriers.", "undoped_gap_eV": 0.757, "gap_change_eV": -0.038, "conduction_edge": {"shift_eV": -0.011, "weight_kept_percent": 99, "on_the_dopant_percent": 3.1}, "valence_edge": {"shift_eV": 0.027, "weight_kept_percent": 99, "on_the_dopant_percent": 3.4}, "gap_between_the_cell's_filled_and_empty_bands_at_the_k_points_run_eV": 0.718, "next_valleys": [{"band": "conduction", "at": "0.33 of the way from Γ to Z", "from_the_edge_when_undoped_eV": 0.254, "change_eV": 0.01}], "conduction_band_at_the_level_that_one_electron_for_each_dopant_would_reach": {"slope_over_the_undoped_band's": 1.0, "at_each_pair_of_k_points": [1.0, 1.0], "with_only_the_seven_nearest_put_down_to_the_array": 1.0, "with_the_array's_own_slowing": 1.0, "weight_kept_percent": 99, "on_the_dopant_percent": 1.6, "mostly_in_its_shell": "s", "on_the_replaced_atom_when_undoped_percent": 1.6}, "scattering_potential_for_electrons_eV_ang3": 2.0}, "LAK, a meta-GGA made for gaps and bonding": {"k_mesh": "6×6×6, shifted off Γ", "spin": "It was run without spin.", "outcome": "It gives no free carriers.", "undoped_gap_eV": 0.929, "gap_change_eV": -0.032, "conduction_edge": {"shift_eV": -0.004, "weight_kept_percent": 99, "on_the_dopant_percent": 3.1}, "valence_edge": {"shift_eV": 0.028, "weight_kept_percent": 99, "on_the_dopant_percent": 3.7}, "gap_between_the_cell's_filled_and_empty_bands_at_the_k_points_run_eV": 0.896, "next_valleys": [{"band": "conduction", "at": "0.33 of the way from Γ to Z", "from_the_edge_when_undoped_eV": 0.156, "change_eV": 0.004}], "conduction_band_at_the_level_that_one_electron_for_each_dopant_would_reach": {"slope_over_the_undoped_band's": 1.0, "at_each_pair_of_k_points": [0.99, 1.0], "with_only_the_seven_nearest_put_down_to_the_array": 1.0, "with_the_array's_own_slowing": 1.0, "weight_kept_percent": 99, "on_the_dopant_percent": 1.7, "mostly_in_its_shell": "s", "on_the_replaced_atom_when_undoped_percent": 1.6}, "scattering_potential_for_electrons_eV_ang3": 3.0}, "agreement": "The methods agree on the number of free carriers. At the undoped lattice the gap narrows in HSE06, r²SCAN, TASK and LAK."}, "run_times": ["PBEsol relaxation of a doped cell in VASP, 6 runs (64 atoms): 159 to 414 s each on 8 vCPUs (AMD EPYC).", "r²SCAN relaxation of a doped cell in VASP (64 atoms): 389 s on 16 vCPUs (AMD EPYC).", "r²SCAN relaxation of a doped cell in VASP (64 atoms): 833 s on 32 vCPUs (AMD EPYC).", "r²SCAN stress of the doped cell in VASP (64 atoms): 845 s on 32 vCPUs (Intel Xeon).", "r²SCAN stress of the undoped cell in VASP (64 atoms): 1,461 s on 32 vCPUs (AMD EPYC).", "r²SCAN bands of the doped cell in VASP (64 atoms): 654 s on 32 vCPUs (AMD EPYC).", "r²SCAN bands of the undoped cell in VASP (64 atoms): 530 s on 32 vCPUs (Intel Xeon).", "TASK bands of the doped cell in VASP (64 atoms): 629 s on 32 vCPUs (Intel Xeon).", "TASK bands of the undoped cell in VASP (64 atoms): 717 s on 32 vCPUs (Intel Xeon).", "LAK bands of the doped cell in VASP (64 atoms): 662 s on 32 vCPUs (AMD EPYC).", "LAK bands of the undoped cell in VASP (64 atoms): 839 s on 32 vCPUs (Intel Xeon).", "HSE06 bands of the doped cell in VASP (64 atoms): 1,719 s on 32 vCPUs (Intel Xeon).", "HSE06 bands of the undoped cell in VASP (64 atoms): 1,950 s on 32 vCPUs (AMD EPYC)."]}